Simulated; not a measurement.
{"formula": "Nb2O5", "space_group": "C2/m", "property": "band gap under pressure", "method": {"name": "r²SCAN, from cells of slightly less and more volume with the shape and atoms relaxed, at 0 K", "program": "dft", "known_error": "In our tests of r²SCAN on nine mostly stiff crystals without moments, the gap's dE/d ln V was on average 1.0 eV from the measured one and its dE/dP 7 meV per GPa, though a soft crystal's error per GPa can be many times that."}, "notes": ["The remaining notes are on the crystal's structure and ground state.", "The gap in r²SCAN is typically 20 to 30% too narrow, by our tests."], "caution": "Some of these results are doubtful; see the notes after them.", "structure": {"cell": {"a": 28.752, "b": 3.8, "c": 17.712, "beta": 125.08}, "sites": [["Nb", "4i", 0.0203, 0, 0.3707], ["Nb", "4i", 0.0613, 0, 0.1015], ["Nb", "4i", 0.0751, 0, 0.9024], ["Nb", "4i", 0.1122, 0, 0.6332], ["Nb", "4i", 0.1548, 0, 0.3714], ["Nb", "4i", 0.2079, 0, 0.9021], ["Nb", "4i", 0.2476, 0, 0.6325], ["Nb", "4i", 0.3417, 0, 0.8994], ["O", "4i", 0.015, 0, 0.9403], ["O", "4i", 0.0246, 0, 0.7828], ["O", "4i", 0.0522, 0, 0.6481], ["O", "4i", 0.0652, 0, 0.5004], ["O", "4i", 0.0919, 0, 0.3687], ["O", "4i", 0.102, 0, 0.2238], ["O", "4i", 0.1298, 0, 0.0742], ["O", "4i", 0.1447, 0, 0.9132], ["O", "4i", 0.1689, 0, 0.7802], ["O", "4i", 0.1875, 0, 0.6371], ["O", "4i", 0.2082, 0, 0.5012], ["O", "4i", 0.23, 0, 0.3581], ["O", "4i", 0.2734, 0, 0.0615], ["O", "4i", 0.2855, 0, 0.9148], ["O", "4i", 0.3041, 0, 0.7764], ["O", "4i", 0.3311, 0, 0.6404], ["O", "4i", 0.3764, 0, 0.3557], ["O", "4i", 0.4114, 0, 0.0551], ["O", "4i", 0.4255, 0, 0.9113], ["O", "4i", 0.4808, 0, 0.6472]], "relaxed_in": "r²SCAN", "starting_structure": "a calculated one from the Materials Project"}, "values": {"gap_slope_with_pressure_meV_per_GPa": null, "gap_slope_with_log_volume_eV": null, "least_direct_gap_slope_with_log_volume_eV": null, "hydrostatic_bulk_modulus_GPa": null}, "ground_state": {"method": "r²SCAN", "program": "dft", "energy_above_hull_meV_per_atom": 0, "band_gap_eV": 2.14, "magnetic_order": "none"}, "notes_on_the_results": {"notes": ["Under pressure the structure rearranges, with atoms moving by up to 0.13 Å, so the numbers that follow may be far off, and don't count as results. With 2% less and more volume (steps of 0.02 in ln V), and the shape and atoms relaxed, the pressure changes by +3.08 and −3.18 GPa, which is a bulk modulus of 157 GPa. Each 1% of volume changes a by 0.35%, b by 0.26% and c by 0.42%, and the angles too. The r²SCAN gap changes by −24 meV when squeezed and by +55 meV when stretched. Those make no single slope. The squeezed side alone gives a dE/d ln V of 1.21 eV and the stretched side 2.76, and neither counts as a result. The least direct gap changes by +40 meV when squeezed and by +8 meV when stretched. Those make no single slope. The squeezed side alone gives a dE/d ln V of −1.99 eV and the stretched side 0.42, and neither counts as a result.", "Its elastic constants didn't settle whether the structure is mechanically stable, and these results are for it with its symmetry kept."]}, "run_times": {"this_property": ["r²SCAN relaxation in a fixed cell, 7 runs (56 atoms, 80 k-points): from 63 s (5 steps) to 2.2 min (7 steps) on 16 vCPUs (AMD EPYC), summing to 12 min.", "r²SCAN single point with band energies, 3 runs (56 atoms, 20 k-points, bands at 28 k-points): 26 s each on 16 vCPUs (AMD EPYC), summing to 78 s.", "Together these used 3.5 vCPU-hours."]}}